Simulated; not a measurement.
{"formula": "La3Ni3Bi", "space_group": "P6_3/m", "property": "orbital make-up of the electronic states", "method": {"name": "r²SCAN, with Löwdin's projections of the states", "program": "our DFT code", "known_error": "In our tests on 61 crystals, our DFT code and VASP agreed within 0.05 eV on a centre and 1 point on a share nine times in ten, but another choice of orbitals often changes a share by 10 to 60% of itself, and typically moves a centre by 0.1 eV, or by 0.3 for an early metal's d and 0.7 for a metal's p."}, "notes": ["Our DFT code projects the states on free atoms' orbitals, made orthogonal by Löwdin's method, and our own script averages over energy, so counts and shares are approximate.", "A shell's centre is the mean energy of the middle 80% of its filled states, over all its element's atoms, and its marks are the means around their 10% and 90% points. Its count includes its share of the bonds, so a formally empty shell has one too.", "Energies are from the Fermi level, and states are counted down to −12 eV, or −17 for La 5d, Bi 6s and Bi 6p. A shell may have gaps between its marks, so its centre is a mean and needn't be a level. Weight in a distant band can pull a mark far out, and the centre too.", "Densities of states are of both spins, and are converged to about 5%, except beside narrow peaks and in dips. Those at the Fermi level are averaged over about 0.1 eV, so beside a steep edge they take in its tail.", "The rest of the states lies in shells that aren't named, such as most elements' outer s, or in no orbital, as between the atoms. Most metals' empty p shells aren't projected on, so their neighbours' counts and shares take in part of that weight.", "The d shell of La is wide enough to take in part of the neighbours' states, so its weight in the filled states and at the Fermi level can be too high.", "The f shell of La is empty in the free atom, so its count is mixed in from other states, and its weight in the filled states and at the Fermi level depends much on the projection.", "These states are calculated without spin–orbit coupling, which would split Bi 6p."], "structure": {"cell": {"a": 9.695, "c": 4.264}, "sites": [["La", "6h", 0.3699, 0.0624, 0.25], ["Ni", "6h", 0.0174, 0.865, 0.25], ["Bi", "2c", "1/3", "2/3", 0.25]], "relaxed_in": "r²SCAN", "starting_structure": "a calculated one from the Alexandria database"}, "values": {"filled_shells": {"La 5d": {"electrons_per_atom": 2.2, "centre_eV": -1.88, "lower_mark_eV": -4.3, "upper_mark_eV": -0.4}, "La 4f": {"electrons_per_atom": 0.2, "centre_eV": -1.47, "lower_mark_eV": -3.1, "upper_mark_eV": -0.4}, "Ni 3d": {"electrons_per_atom": 8.8, "centre_eV": -1.87, "lower_mark_eV": -3.3, "upper_mark_eV": -0.9}, "Bi 6s": {"electrons_per_atom": 1.6, "centre_eV": -10.62, "lower_mark_eV": -10.8, "upper_mark_eV": -9.9}, "Bi 6p": {"electrons_per_atom": 3.7, "centre_eV": -2.15, "lower_mark_eV": -3.1, "upper_mark_eV": -0.8}}, "states_at_the_fermi_level_per_eV_per_atom": 0.47, "mean_states_per_eV_per_atom_in_ranges_from_the_fermi_level": {"−1.5 to 0 eV": 1.53, "−0.3 to 0 eV": 0.62, "0 to 0.3 eV": 0.48, "0 to 1.5 eV": 0.87}, "shares_at_the_fermi_level_percent": {"La 5d": 51, "Ni 3d": 17, "Bi 6p": 7, "La 4f": 5, "the rest": 20}, "states_at_the_fermi_level_per_eV_per_atom_of_its_element": {"La 5d": 0.56, "La 4f": 0.053, "Ni 3d": 0.19, "Bi 6s": 0.016, "Bi 6p": 0.24}}, "ground_state": {"method": "r²SCAN", "program": "our DFT code", "energy_above_hull_meV_per_atom": 14, "magnetic_order": "none"}, "notes_on_the_results": {"notes": ["Within 1.5 eV of the Fermi level the density of states, per eV and atom and averaged over about 0.1 eV, is highest (3.50) at −1.25 eV. It stays above half of that from −1.43 to −0.83 eV. Within 1.5 eV of the Fermi level it is lowest (0.47) at the Fermi level."]}, "run_times": {"this_property": ["Our DFT code, r²SCAN single point with density of states (14 atoms, 200 k-points, 1,024-point k-mesh for the density of states): 39 s on 16 vCPUs (AMD EPYC)."]}}